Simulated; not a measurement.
{"material": "amorphous As₅Te₅₈Se₃₇", "nominal_atomic_percent": {"As": 5.0, "Se": 37.0, "Te": 58.0}, "how_its_cells_were_made": "A learned potential (a NEP) cooled 6 melts of about 100 atoms (starting temperature 1200 K) at 0.7 K/ps, under 0.3 GPa, and another, PET-MAD, annealed them. VASP, in r²SCAN+rVV10 without spin, then relaxed each glass's atoms and volume at 0 K. The melts were cooled under a load, which was chosen to bring six trial glasses near their measured densities. So fast a quench leaves more disorder than a real glass has, and the composition may really crystallise or unmix.", "cell": "Number 1 of 6. One cell's values scatter about the glass's.", "atoms_in_the_cell": {"As": 4, "Se": 37, "Te": 58}, "structure": {"method": "A learned potential's quench, last relaxed in r²SCAN+rVV10 by our DFT code.", "cubic_cell_side_angstrom": 14.96, "positions_angstrom": {"As": [[6.15, 9.02, 5.14], [2.08, 7.82, 4.53], [10.77, 6.42, 6.65], [0.87, 6.01, 7.6]], "Se": [[8.13, 1.67, 11.2], [4.68, 2.04, 12.75], [1.83, 14.42, 5.34], [14.38, 12.23, 1.53], [1.12, 6.4, 14.27], [3.91, 8.84, 13.18], [6.74, 6.22, 9.67], [10.12, 0.1, 1.41], [11.27, 6.5, 14.41], [3.0, 6.87, 2.49], [14.8, 10.5, 4.76], [1.78, 10.52, 7.95], [14.78, 8.4, 14.31], [6.61, 10.91, 14.86], [4.42, 10.14, 3.8], [10.28, 4.99, 11.59], [1.36, 5.63, 5.26], [11.65, 4.93, 4.92], [4.83, 7.19, 5.91], [1.42, 3.73, 8.19], [5.0, 12.44, 3.94], [12.14, 13.39, 8.28], [7.79, 3.88, 4.54], [12.76, 1.21, 5.62], [1.64, 0.32, 12.74], [9.38, 3.92, 1.66], [0.04, 8.6, 3.38], [14.92, 8.86, 10.56], [2.84, 7.13, 8.5], [5.57, 12.02, 11.84], [2.32, 14.79, 1.73], [6.28, 0.05, 0.71], [0.43, 2.48, 2.96], [11.71, 8.38, 5.57], [9.62, 1.55, 7.31], [14.09, 3.03, 11.23], [4.26, 1.56, 7.26]], "Te": [[2.75, 1.88, 5.17], [11.4, 2.29, 1.88], [14.22, 4.67, 14.57], [1.72, 6.98, 10.79], [5.55, 12.39, 9.29], [1.12, 12.58, 9.32], [12.02, 12.83, 4.52], [9.68, 10.91, 13.11], [13.8, 0.38, 3.33], [5.17, 9.78, 8.43], [7.62, 8.46, 8.78], [5.68, 1.24, 10.5], [10.04, 10.18, 6.4], [4.05, 4.04, 7.82], [4.98, 0.94, 2.84], [12.85, 11.4, 14.6], [14.27, 11.83, 12.25], [3.33, 4.19, 12.41], [14.13, 14.57, 12.01], [1.5, 2.1, 10.79], [9.0, 7.64, 0.03], [14.55, 9.46, 7.11], [5.09, 5.63, 3.49], [8.9, 10.3, 3.67], [10.65, 14.58, 13.88], [7.06, 1.41, 4.66], [0.97, 1.7, 0.48], [7.71, 5.37, 12.12], [1.71, 11.0, 1.26], [11.54, 10.22, 9.27], [7.31, 12.8, 1.45], [2.91, 13.09, 14.85], [7.99, 12.91, 6.35], [8.35, 3.14, 14.41], [10.68, 7.62, 10.15], [13.58, 5.07, 2.26], [9.01, 3.66, 8.54], [5.1, 5.88, 13.91], [7.39, 7.59, 3.26], [9.6, 11.84, 10.56], [11.47, 10.79, 2.65], [8.28, 8.47, 12.47], [9.58, 14.23, 4.51], [4.57, 9.45, 0.67], [8.16, 14.42, 12.65], [3.22, 11.09, 12.22], [13.61, 3.58, 5.88], [7.06, 4.84, 6.87], [5.35, 4.03, 1.01], [11.39, 14.82, 10.37], [11.88, 7.29, 1.82], [13.2, 7.95, 12.34], [3.9, 13.2, 6.13], [8.14, 14.7, 8.52], [10.68, 2.64, 12.89], [14.51, 14.09, 7.64], [12.43, 2.25, 9.43], [12.52, 6.25, 8.58]]}}, "density": {"method": "The volume that VASP's r²SCAN+rVV10 gave after the learned potential's quench.", "known_error": "It was about 4% under the measured density in 32 chalcogenide glasses and films.", "g_per_cm3": 5.27}, "thermal_conductivity": {"method": "Calculated by the harmonic theory of Allen and Feldman, in r²SCAN+rVV10 without spin, by our plane-wave PAW DFT code. That relaxed the cell's atoms again at its volume, to 0.003 eV/Å, and found its force constants by perturbation theory, at 300 eV and Γ. They were interpolated to 4×4×4 wavevectors, with the long-ranged forces of the Born charges. A mode's diffusivity sums its couplings to the others by the heat flux, and we gave that sum's delta function a Gaussian's standard deviation of 0.27 meV, which is four spacings of the lower half of the modes. The modes have Bose–Einstein statistics, and the structure is frozen at every temperature. Anharmonicity, the long free paths of sound waves, any electrons' heat and a film's interfaces are left out.", "known_error": "It usually reads low, and it failed its check on changes. For about 35 chalcogenide glasses and films at room temperature, it gave a median of about 0.75 of the measured value, and 0.6 to 1.15 for eight in ten. Most bulk selenides read about 0.7, as did Ge₂Sb₂Te₅, the best-measured film, while one laboratory's films and two Te-rich glasses mostly read high. It followed the changes among bulk Ge–Ga–Se glasses, but among like tellurides it did worse than assuming none. Other temperatures are unchecked, and many such glasses soften or crystallise below 600 K.", "at_300_k_w_per_m_k": 0.141, "along_x_y_and_z_at_300_k_w_per_m_k": [0.127, 0.142, 0.153], "by_temperature_w_per_m_k": {"100 K": 0.133, "150 K": 0.137, "200 K": 0.139, "250 K": 0.14, "300 K": 0.141, "400 K": 0.141, "500 K": 0.141, "600 K": 0.141}, "notes_on_the_results": {"cautions": ["It had an imaginary mode of 4.1 cm⁻¹ at Γ, and was pushed along that and relaxed again."]}}, "dielectric_response": {"method": "Perturbation theory in r²SCAN+rVV10 by our DFT code, on one shifted k-point, with the ions' part from the harmonic modes at Γ. One soft mode can dominate that part in a cell.", "known_error": "These weren't checked against measurements, and defect levels in a quenched cell's gap can inflate them. In 99 chalcogenide cells the electronic constant was a median 6% above that of a method in VASP, and the static one 9%. In this cell, the program warned that the k-points may be too few for this response.", "electronic_dielectric_constant": 15.6, "static_dielectric_constant": 31.1, "mean_born_charges_e": {"As": 2.0, "Se": -1.23, "Te": 0.65}}, "run_times": ["r²SCAN+rVV10 relaxation, perturbation theory with a field and Allen–Feldman sums in our DFT code (99 atoms): 6,946 s on 16 vCPUs (AMD EPYC)."]}